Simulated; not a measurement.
{"formula": "Y2FeIrAl4", "space_group": "Amm2", "property": "orbital make-up of the electronic states", "method": {"name": "r²SCAN, with Löwdin's projections of the states", "program": "our DFT code", "known_error": "In our tests on 61 crystals, our DFT code and VASP agreed within 0.05 eV on a centre and 1 point on a share nine times in ten, but another choice of orbitals often changes a share by 10 to 60% of itself, and typically moves a centre by 0.1 eV, or by 0.3 for an early metal's d and 0.7 for a metal's p."}, "notes": ["Our DFT code projects the states on free atoms' orbitals, made orthogonal by Löwdin's method, and our own script averages over energy, so counts and shares are approximate.", "A shell's centre is the mean energy of the middle 80% of its filled states, over all its element's atoms, and its marks are the means around their 10% and 90% points. Its count includes its share of the bonds, so a formally empty shell has one too.", "Energies are from the Fermi level, and states are counted down to −12 eV, or −17 for Y 4d and Al 3p. A shell may have gaps between its marks, so its centre is a mean and needn't be a level. Weight in a distant band can pull a mark far out, and the centre too.", "Densities of states are of both spins, and are converged to about 5%, except beside narrow peaks and in dips. Those at the Fermi level are averaged over about 0.1 eV, so beside a steep edge they take in its tail.", "The rest of the states lies in shells that aren't named, such as most elements' outer s, or in no orbital, as between the atoms. Most metals' empty p shells aren't projected on, so their neighbours' counts and shares take in part of that weight.", "The d shell of Y is wide enough to take in part of the neighbours' states, so its weight in the filled states and at the Fermi level can be too high.", "These states are calculated without spin–orbit coupling, which would split Ir 5d.", "The remaining notes are on the crystal's structure and ground state.", "r²SCAN puts the magnetic metals Cr, Fe and Co too low in energy beside many of their compounds, so one that has been made can seem unstable, most of all where that element is among its competing phases.", "A non-collinear magnetic order, of which none was calculated, may be lower.", "r²SCAN can give a metal moments that are too large, or that the real one lacks, and can choose the wrong order."], "values": {"filled_shells": {"Y 4d": {"electrons_per_atom": 2.1, "centre_eV": -2.31, "lower_mark_eV": -5.8, "upper_mark_eV": -0.3}, "Fe 3d": {"electrons_per_atom": 6.8, "centre_eV": -2.3, "lower_mark_eV": -3.7, "upper_mark_eV": -0.6}, "Ir 5d": {"electrons_per_atom": 8.2, "centre_eV": -3.07, "lower_mark_eV": -4.8, "upper_mark_eV": -1.4}, "Al 3p": {"electrons_per_atom": 2.3, "centre_eV": -2.88, "lower_mark_eV": -6.4, "upper_mark_eV": -0.5}}, "states_at_the_fermi_level_per_eV_per_atom": 0.6, "mean_states_per_eV_per_atom_in_ranges_from_the_fermi_level": {"−1.5 to 0 eV": 0.67, "−0.3 to 0 eV": 0.56, "0 to 0.3 eV": 0.56, "0 to 1.5 eV": 0.47}, "shares_at_the_fermi_level_percent": {"Y 4d": 31, "Al 3p": 31, "Fe 3d": 19, "Ir 5d": 9, "the rest": 10}, "states_at_the_fermi_level_per_eV_per_atom_of_its_element": {"Y 4d": 0.75, "Fe 3d": 0.91, "Ir 5d": 0.43, "Al 3p": 0.37}}, "structure": {"cell": {"a": 7.033, "b": 4.118, "c": 10.345}, "sites": [["Y", "2a", 0, 0, 0], ["Y", "2b", 0.5, 0, 0.1323], ["Fe", "2a", 0, 0, 0.2774], ["Ir", "2b", 0.5, 0, 0.8534], ["Al", "4c", 0.1933, 0, 0.7201], ["Al", "4c", 0.3039, 0, 0.4119]], "relaxed_in": "r²SCAN", "starting_structure": "a calculated one from the Open Quantum Materials Database"}, "ground_state": {"method": "r²SCAN", "program": "our DFT code", "energy_above_hull_meV_per_atom": 87, "magnetic_order": "antiferromagnetic"}, "notes_on_the_results": {"notes": ["Within 1.5 eV of the Fermi level the density of states, per eV and atom and averaged over about 0.1 eV, is highest (0.80) at −1.05 eV. Within 1.5 eV of the Fermi level it is lowest (0.35) at +0.45 eV."]}, "run_times": {"this_property": ["Our DFT code, r²SCAN single point with density of states (16 atoms, 243 k-points, 1,445-point k-mesh for the density of states, spin-polarised): 1.8 min on 16 vCPUs (AMD EPYC)."]}}